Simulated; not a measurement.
{"formula": "Ru2FeSi", "space_group": "Fm-3m", "property": "surface energy and work function", "of": {"face": "(1 1 0)", "termination": "Ru2FeSi, with Ru2FeSi at 2.08 Å beneath it as cut"}, "method": {"name": "r²SCAN on a slab", "program": "dft", "known_error": "In our r²SCAN tests on four faces of Fe and Ni, work functions were 0.25 to 1.0 eV too low, and Fe's mean surface energy matched measurement; other magnets' are untested."}, "notes": ["Those differ slightly, which adds to the error of any difference between the runs, and can by itself fail a check.", "The slab was started in the crystal's magnetic order, and no other was tried at the face.", "The surface stress is rough: in our test on one face of a metal, it went from 0.8 to 1.9 N/m with the mesh and the thickness.", "The moments are sizes, for each element's outermost atoms, however deep those lie. Each is within a sphere whose radius is about 0.4 of its atom's shortest bond, so a change in that bond at the face changes the value by that alone.", "The cut breaks 16.4 Fe–Si (2.94 Å), 16.4 Ru–Fe (2.54 Å), 16.4 Ru–Ru (2.94 Å) and 16.4 Ru–Si (2.54 Å) bonds per nm², for the two new faces together.", "The slab is bare and stoichiometric. A learned potential (PET-OMat) chose its cut and starting positions, from which r²SCAN relaxed it. A reconstruction may have been missed, and no other thickness was tried.", "The remaining notes are on the crystal's structure and ground state.", "r²SCAN can give a metal moments that are too large, or that the real one lacks, and can choose the wrong order."], "values": {"surface_energy_J_per_m2": 2.49, "work_function_eV": 4.66, "tensile_surface_stress_averaged_over_directions_N_per_m": 3.4, "outer_atoms_move_out_from_slab_middle_A": {"Ru": -0.08, "Fe": 0.07, "Si": -0.05}, "moment_within_spheres_of_topmost_atoms_μB": {"Ru": 0.48, "Fe": 3.3}, "their_moment_within_spheres_in_the_crystal_μB": {"Ru": 0.44, "Fe": 3.21}}, "structure": {"cell": {"a": 5.872}, "sites": [["Ru", "8c", 0.25, 0.25, 0.25], ["Fe", "4a", 0, 0, 0], ["Si", "4b", 0.5, 0.5, 0.5]], "relaxed_in": "r²SCAN", "starting_structure": "a calculated one from the Materials Project", "slab": {"atoms": 20, "thickness_A": 10.4, "surface_cell": {"a": 4.15, "b": 5.87, "gamma": 90.0}}}, "ground_state": {"method": "r²SCAN", "program": "dft", "energy_above_hull_meV_per_atom": 0, "magnetic_order": "ferromagnetic"}, "run_times": {"this_property": ["The learned potential PET-OMat, first guess at the structure, which DFT may not use (4 atoms): 8 s on 4 vCPUs (AMD EPYC).", "The learned potential PET-OMat, screening and relaxations of candidate slabs, 3 runs (at most 96 atoms): from 16 s (1 face) to 38 s (7 faces) on 16 vCPUs (Intel Xeon), summing to 78 s.", "r²SCAN relaxation in a fixed cell, 4 runs (spin-polarised, cell with vacuum): from 21 s (16 atoms, 81 k-points, 5 steps) to 89 s (32 atoms, 54 k-points, 5 steps) on 16 vCPUs (AMD EPYC), summing to 2.9 min.", "r²SCAN single point (20 atoms, 140 k-points, spin-polarised, cell with vacuum): 2.0 min on 16 vCPUs (AMD EPYC).", "r²SCAN single point, 3 runs (4 atoms, spin-polarised): from 59 s (3,920 k-points) to 2.1 min (4,480 k-points) on 4 vCPUs (AMD EPYC), summing to 4.2 min.", "r²SCAN single point, 4 runs (spin-polarised): from 29 s (16 atoms, 196 k-points, cell with vacuum) to 2.1 min (32 atoms, 112 k-points, cell with vacuum) on 16 vCPUs (AMD EPYC), summing to 4.3 min.", "Together these used 3.1 vCPU-hours.", "These runs were for 4 cuts of its faces together."]}}